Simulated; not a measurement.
{"formula": "BaSrRuO4", "space_group": "I4mm", "property": "relaxed structure and formation energy", "method": {"name": "r²SCAN", "program": "dft", "known_error": "On oxides and halides in our tests, it missed measured formation enthalpies by 0.07 eV per atom and volumes by 1% on average. Its competing phases and elements may have used any of our builds. Put on one zero, their energies agreed within 0.13 meV per atom in nine of ten, but about one magnetic run in fifty ended in another state."}, "notes": ["A learned potential took the relaxation's first steps, and DFT finished it. No distortion of lower symmetry was looked for, except any that an order of spins or orbitals brings, so the crystal may be unstable against one.", "The hull is built from a list of measured and predicted phases of these elements, in the same method. Most of those were relaxed by a learned potential and then loosely by DFT, which in a few left the potential's cell as it was.", "In our tests the cohesive energies of 22 transition metals missed by 0.4 eV per atom on average, and a compound carries its elements' errors in proportion.", "The states at the Fermi level are averaged over about 0.1 eV.", "A label such as O1 counts that element's sites, in the structure's order.", "The formation energy is relative to bcc Ba, fcc Sr (ferromagnetic in r²SCAN, unlike the real metal; the moments lower that metal by about 8 meV per Sr atom), hcp Ru and O₂ molecules.", "Our list of phases has no other structure of this formula, so none was compared.", "Without a U, r²SCAN can turn an insulating oxide or halide with moments into a metal.", "The calculation leaves out spin–orbit coupling, which is strong on Ru, and can change or remove the moments, and with them the order and any gap.", "r²SCAN can give a metal moments that are too large, or that the real one lacks, and can choose the wrong order."], "caution": "Some of these results are doubtful; see the notes after them.", "values": {"formation_energy_eV_per_atom": -2.314, "energy_above_hull_meV_per_atom": 19, "cohesive_energy_eV_per_atom": 5.38, "band_gap_eV": 0.0, "states_at_fermi_level_per_eV_per_atom": 0.25, "unenhanced_sommerfeld_coefficient_mJ_per_K2_per_mol_of_atoms": 0.59, "density_g_per_cm3": 6.37, "volume_Å3_per_atom": 14.52, "magnetic_order": "ferromagnetic", "kind_of_order_is_decided_in_this_method": false, "net_moment_μB_per_formula_unit": 2.01, "dimensions_of_bonding": 3, "is_polar": true, "nearest_neighbours_Å": {"Ru–O": 1.97, "Ba–O": 2.56, "Sr–O": 2.58}, "neighbours": {"Ba": "9 O (1 at 2.56, 4 at 2.79 and 4 at 2.81 Å)", "Sr": "9 O (1 at 2.58, 4 at 2.67 and 4 at 2.79 Å)", "Ru": "6 O (4 at 1.97, 1 at 2.03 and 1 at 2.09 Å) [RuO₆ octahedron]", "O1": "1 Ru at 2.09 Å, 1 Sr at 2.58 Å and 4 Ba at 2.79 Å", "O2": "1 Ru at 2.03 Å, 1 Ba at 2.56 Å and 4 Sr at 2.79 Å", "O3": "2 Ru at 1.97 Å (177° apart), 2 Sr at 2.67 Å and 2 Ba at 2.81 Å"}, "shortest_distances_of_other_pairs_Å": {"Sr–Ru": 3.35, "Ba–Ru": 3.4, "Ba–Sr": 3.8, "Ba–Ba": 3.94, "Sr–Sr": 3.94, "Ru–Ru": 3.94}, "lowest_mixture_of_other_formulas": [{"formula": "Ba3SrRu2O9", "space_group": "C2/c", "share_of_atoms": 0.714, "formation_energy_eV_per_atom": -2.318, "structure_is_from": "the Materials Project"}, {"formula": "Sr4RuO6", "space_group": "R-3c", "share_of_atoms": 0.262, "formation_energy_eV_per_atom": -2.584, "structure_is_from": "Alexandria"}, {"formula": "Ru", "share_of_atoms": 0.024}], "energy_above_that_mixture_meV_per_atom": 19}, "structure": {"cell": {"a": 3.945, "c": 13.063}, "sites": [["Ba", "2a", 0, 0, 0], ["Sr", "2a", 0, 0, 0.291], ["Ru", "2a", 0, 0, 0.649], ["O", "2a", 0, 0, 0.4887], ["O", "2a", 0, 0, 0.8041], ["O", "4b", 0, 0.5, 0.1534]], "relaxed_in": "r²SCAN", "before_relaxation": {"source": "a calculated one, made by putting other elements into a structure from the Materials Project or the Crystallography Open Database and relaxing it with the learned potential PET-OMat", "space_group": "I4mm", "cell": {"a": 3.981, "c": 13.179}, "sites": [["Ba", "2a", 0, 0, 0], ["Sr", "2a", 0, 0, 0.2911], ["Ru", "2a", 0, 0, 0.649], ["O", "2a", 0, 0, 0.4881], ["O", "2a", 0, 0, 0.8042], ["O", "4b", 0, 0.5, 0.1535]]}}, "notes_on_the_results": {"notes": ["Through its 9 O, Ba shares faces with 4 Ba, 1 Sr and 4 Ru, edges with 4 Sr, and corners with 4 Ba, 4 Sr and 1 Ru. Through its 9 O, Sr shares faces with 1 Ba, 4 Sr and 4 Ru, edges with 4 Ba, and corners with 4 Ba, 4 Sr and 1 Ru. Through its 6 O, Ru shares faces with 4 Ba and 4 Sr, and corners with 1 Ba, 1 Sr and 4 Ru (Ru–O–Ru 177°).", "The magnetic order is undecided, since the lowest states are too close to rank with confidence.", "The Ru ions lie on a symmetry axis and, by a rough count from the net moment, may have their d level partly filled, and no run started from a Jahn–Teller distortion that alternates from ion to ion. So r²SCAN could have missed a gap that needs such a distortion, or an order of the orbitals or charges.", "Its electrons could fill whole bands, but these overlap the next by at least 1.53 eV."]}, "run_times": {"relaxation_and_ground_state": ["r²SCAN single point, 7 runs: from 9 s (7 atoms, 288 k-points, light settings) to 31 s (14 atoms, 144 k-points, spin-polarised, light settings) on 4 vCPUs (AMD EPYC), summing to 2.2 min.", "r²SCAN single point, 5 runs (spin-polarised): from 14 s (14 atoms, 144 k-points, light settings) to 1.9 min (28 atoms, 400 k-points) on 16 vCPUs (AMD EPYC), summing to 3.5 min.", "r²SCAN relaxation, 4 runs (spin-polarised): from 10 s (7 atoms, 400 k-points, 6 steps) to 2.2 min (28 atoms, 400 k-points, 3 steps) on 16 vCPUs (AMD EPYC), summing to 3.6 min.", "r²SCAN single point with band energies, 2 runs (7 atoms, 1,600 k-points, spin-polarised): 14 s (bands at 7 k-points) and 21 s (bands at 210 k-points) on 16 vCPUs (AMD EPYC).", "Together these used 2.2 vCPU-hours."]}}